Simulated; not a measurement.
{"series": "On GaN(0001), with three Cl for every four top Ga atoms, one Ga atom takes one Me₂amd after another", "what_changes": "their number", "about": "These values are gathered from the members' own records, and the series may have further members that aren't given here. A pair of members is compared in the methods that have both. The methods disagree on it if two put it in opposite orders, each by more than any stated margin, and it's otherwise too close to tell if one is within that margin. Signs are counted likewise. A percentage is null where the mean size is within the margin. Agreement between methods doesn't show that they're right.", "quantities": [{"quantity": "the energy to take up the last ligand from its acid, in eV", "methods_and_checks": ["A model of a step in thermal atomic layer etching. Materials and reagents are varied systematically, so this pair needn't be a known or workable etch. Each value is the energy of its equation's right side less the left, so a large positive one is a very unfavourable step. What isn't in square brackets is a gas. Each gas is the one written molecule, though some would condense or form dimers, as those of Al and Ga do strongly. Plane-wave PAW DFT, with no zero-point terms. Learned potentials proposed the structures, r²SCAN+rVV10 converged them, and any other method is a single point on those. RPBE has no dispersion term, so can put a state that dispersion binds, as it does a large adsorbed molecule, far too high. This sort missed our check against the temperatures at which chlorosilanes and TiCl₄ begin to etch fluoride powders, which tests only an order. Over 17 cases, the energy of an atom's whole removal from one flat face in r²SCAN+rVV10 put 28 of 38 like pairs (74%) in the measured order, where the mark was 75% and chance gives 50%. Those cases rest on seven slabs, and no other ligand or sort of surface was tested. With two or more ligands on the atom, one search alone can miss a far lower form. "], "members": [{"member": "1", "note": "[surface] + H(Me₂amd) → [Ga with 1 Me₂amd] + HCl. With 1 Me₂amd, 2 of the surface's own Cl have gone to new sites, and that state's energy includes this, on which the methods can differ much. Me₂amd is N,N'-dimethylacetamidinate. Its own record lists a doubt.", "r²SCAN+rVV10": 0.21, "HSE06-D3(BJ)": 0.15, "rev-vdW-DF2": 0.42, "RPBE": 1.87, "ωB97M-V": -0.03}, {"member": "2", "note": "[Ga with 1 Me₂amd] + H(Me₂amd) → [Ga with 2 Me₂amd] + HCl. With 1 Me₂amd, 2 of the surface's own Cl have gone to new sites, and that state's energy includes this, on which the methods can differ much. With 2 Me₂amd, the Ga atom has moved 5.5 Å from its site, and is already partly removed, with no bond left to the N of the crystal. Me₂amd is N,N'-dimethylacetamidinate. By a learned potential, the surface with 2 Me₂amd on its Ga atom and 2 Cl fewer is metastable by about 2.6 eV. Its own record lists a doubt.", "r²SCAN+rVV10": 2.88, "HSE06-D3(BJ)": 3.14, "rev-vdW-DF2": 2.72, "RPBE": 2.27, "ωB97M-V": 3.07}], "agreement": {"margin": 0.03, "all methods but RPBE": {"on_each_member's_sign": {"agree": 1, "disagree": 0, "too_close_to_tell": 1}, "on_each_pair's_order": {"agree": 1, "disagree": 0}}, "all methods": {"on_each_member's_sign": {"agree": 1, "disagree": 0, "too_close_to_tell": 1}, "on_each_pair's_order": {"agree": 1, "disagree": 0}}, "HSE06-D3(BJ) against r²SCAN+rVV10": {"on_each_member's_sign": {"agree": 2, "disagree": 0}, "on_each_pair's_order": {"agree": 1, "disagree": 0}, "mean_difference": 0.1, "mean_absolute_difference_as_percent_of_the_mean_size": 10.4, "mean_absolute_difference_in_changes_between_members_as_percent_of_their_mean_size": 12.0}, "rev-vdW-DF2 against r²SCAN+rVV10": {"on_each_member's_sign": {"agree": 2, "disagree": 0}, "on_each_pair's_order": {"agree": 1, "disagree": 0}, "mean_difference": 0.025, "mean_absolute_difference_as_percent_of_the_mean_size": 12.0, "mean_absolute_difference_in_changes_between_members_as_percent_of_their_mean_size": 13.9}, "ωB97M-V against r²SCAN+rVV10": {"on_each_member's_sign": {"agree": 1, "disagree": 0, "too_close_to_tell": 1}, "on_each_pair's_order": {"agree": 1, "disagree": 0}, "mean_difference": -0.025, "mean_absolute_difference_as_percent_of_the_mean_size": 13.9, "mean_absolute_difference_in_changes_between_members_as_percent_of_their_mean_size": 16.1}, "RPBE against r²SCAN+rVV10": {"on_each_member's_sign": {"agree": 2, "disagree": 0}, "on_each_pair's_order": {"agree": 1, "disagree": 0}, "mean_difference": 0.525, "mean_absolute_difference_as_percent_of_the_mean_size": 73.5, "mean_absolute_difference_in_changes_between_members_as_percent_of_their_mean_size": 85.0}}}]}